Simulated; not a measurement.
{"series": "Permittivity and gap: perovskite BaTiO₃ with 1 Sc for Ti and 1 M for Ti in 8 formula units, in the lowest arrangement found, stress-free", "what_changes": "M", "about": "These values are gathered from the members' own records, and the series may have further members that aren't given here. A pair of members is compared in the methods that have both. The methods disagree on it if two put it in opposite orders, each by more than any stated margin, and it's otherwise too close to tell if one is within that margin. Signs are counted likewise. A percentage is null where the mean size is within the margin. Agreement between methods doesn't show that they're right.", "quantities": [{"quantity": "1000 over the mean static permittivity", "methods_and_checks": ["DFT in VASP at 0 K, in small ordered cells, from structures that the learned potential PET-MAD proposed. Each functional has its own relaxations. A ferroelectric cell's permittivity is that of one frozen domain. So a dopant or strain that makes it more polar can lower it here, and yet raise it at room temperature, by bringing the Curie point nearer. No such permittivity has a check against measurements. Of the checks against measurements that bear on such cells, r²SCAN+rVV10 passed 2 and missed 3, as the members' records say. It missed the check of changes with doping and alloying. A doped cell is one arrangement in one shape of cell, either of which can decide the sign of a change."], "members": [{"member": "Nb", "note": "As the cell repeats, its added Nb and Sc atoms form endless rows of sites under 4 Å apart. By formal charges, its ions' shifts give a polarisation in µC/cm² of 19.3 in r²SCAN+rVV10, 19.2 in PBEsol and 15.9 in the LDA. Its own record lists a doubt.", "r²SCAN+rVV10": 16.8, "PBEsol": 15.2, "LDA": 13.0}, {"member": "Ta", "note": "As the cell repeats, its added Ta and Sc atoms form endless rows of sites under 4 Å apart. By formal charges, its ions' shifts give a polarisation in µC/cm² of 18.5 in r²SCAN+rVV10, 18.7 in PBEsol and 15.7 in the LDA. Its own record lists a doubt.", "r²SCAN+rVV10": 19.2, "PBEsol": 17.6, "LDA": 14.7}], "agreement": {"margin": 0.4, "all methods": {"on_each_member's_sign": {"agree": 2, "disagree": 0}, "on_each_pair's_order": {"agree": 1, "disagree": 0}}, "PBEsol against r²SCAN+rVV10": {"on_each_member's_sign": {"agree": 2, "disagree": 0}, "on_each_pair's_order": {"agree": 1, "disagree": 0}, "mean_difference": -1.6, "mean_absolute_difference_as_percent_of_the_mean_size": 8.9, "mean_absolute_difference_in_changes_between_members_as_percent_of_their_mean_size": 0.0}, "LDA against r²SCAN+rVV10": {"on_each_member's_sign": {"agree": 2, "disagree": 0}, "on_each_pair's_order": {"agree": 1, "disagree": 0}, "mean_difference": -4.15, "mean_absolute_difference_as_percent_of_the_mean_size": 23.1, "mean_absolute_difference_in_changes_between_members_as_percent_of_their_mean_size": 29.2}}}, {"quantity": "the permittivity between fields of ±1 MV/cm along the most polarisable axis", "methods_and_checks": ["DFT in VASP at 0 K, in small ordered cells, from structures that the learned potential PET-MAD proposed. Each functional has its own relaxations. Of the checks against measurements that bear on such cells, r²SCAN+rVV10 passed none and missed 1, as the members' records say. A doped cell is one arrangement in one shape of cell, either of which can decide the sign of a change."], "members": [{"member": "Nb", "note": "As the cell repeats, its added Nb and Sc atoms form endless rows of sites under 4 Å apart. The field switches it in every functional. Its own record lists a doubt.", "r²SCAN+rVV10": 141.0, "PBEsol": 146.0, "LDA": 189.0}, {"member": "Ta", "note": "As the cell repeats, its added Ta and Sc atoms form endless rows of sites under 4 Å apart. The field switches it in every functional. Its own record lists a doubt.", "r²SCAN+rVV10": 119.0, "PBEsol": 124.0, "LDA": 175.0}], "agreement": {"margin": 4.2, "all methods": {"on_each_member's_sign": {"agree": 2, "disagree": 0}, "on_each_pair's_order": {"agree": 1, "disagree": 0}}, "PBEsol against r²SCAN+rVV10": {"on_each_member's_sign": {"agree": 2, "disagree": 0}, "on_each_pair's_order": {"agree": 1, "disagree": 0}, "mean_difference": 5.0, "mean_absolute_difference_as_percent_of_the_mean_size": 3.8, "mean_absolute_difference_in_changes_between_members_as_percent_of_their_mean_size": 0.0}, "LDA against r²SCAN+rVV10": {"on_each_member's_sign": {"agree": 2, "disagree": 0}, "on_each_pair's_order": {"agree": 1, "disagree": 0}, "mean_difference": 52.0, "mean_absolute_difference_as_percent_of_the_mean_size": 40.0, "mean_absolute_difference_in_changes_between_members_as_percent_of_their_mean_size": 36.4}}}, {"quantity": "the gap, in eV", "methods_and_checks": ["DFT in VASP at 0 K, in small ordered cells, from structures that the learned potential PET-MAD proposed. Each functional has its own relaxations, but for the hybrids and any G₀W₀, which are on the r²SCAN+rVV10 structures. Of the checks against measurements that bear on such cells, HSE06 passed 1 and missed none, as the members' records say. A doped cell is one arrangement in one shape of cell, either of which can decide the sign of a change."], "members": [{"member": "Nb", "note": "As the cell repeats, its added Nb and Sc atoms form endless rows of sites under 4 Å apart. Its own record lists a doubt.", "r²SCAN+rVV10": 2.38, "PBEsol": 1.99, "LDA": 1.85, "HSE06": 3.46, "dielectric-dependent hybrid": 3.54}, {"member": "Ta", "note": "As the cell repeats, its added Ta and Sc atoms form endless rows of sites under 4 Å apart. Its own record lists a doubt.", "r²SCAN+rVV10": 2.45, "PBEsol": 2.06, "LDA": 1.95, "HSE06": 3.56, "dielectric-dependent hybrid": 3.65}], "agreement": {"margin": 0.02, "all methods": {"on_each_member's_sign": {"agree": 2, "disagree": 0}, "on_each_pair's_order": {"agree": 1, "disagree": 0}}, "PBEsol against r²SCAN+rVV10": {"on_each_member's_sign": {"agree": 2, "disagree": 0}, "on_each_pair's_order": {"agree": 1, "disagree": 0}, "mean_difference": -0.39, "mean_absolute_difference_as_percent_of_the_mean_size": 16.1, "mean_absolute_difference_in_changes_between_members_as_percent_of_their_mean_size": 0.0}, "LDA against r²SCAN+rVV10": {"on_each_member's_sign": {"agree": 2, "disagree": 0}, "on_each_pair's_order": {"agree": 1, "disagree": 0}, "mean_difference": -0.515, "mean_absolute_difference_as_percent_of_the_mean_size": 21.3, "mean_absolute_difference_in_changes_between_members_as_percent_of_their_mean_size": 42.9}, "HSE06 against r²SCAN+rVV10": {"on_each_member's_sign": {"agree": 2, "disagree": 0}, "on_each_pair's_order": {"agree": 1, "disagree": 0}, "mean_difference": 1.09, "mean_absolute_difference_as_percent_of_the_mean_size": 45.3, "mean_absolute_difference_in_changes_between_members_as_percent_of_their_mean_size": 42.9}, "dielectric-dependent hybrid against r²SCAN+rVV10": {"on_each_member's_sign": {"agree": 2, "disagree": 0}, "on_each_pair's_order": {"agree": 1, "disagree": 0}, "mean_difference": 1.18, "mean_absolute_difference_as_percent_of_the_mean_size": 48.9, "mean_absolute_difference_in_changes_between_members_as_percent_of_their_mean_size": 57.1}}}]}